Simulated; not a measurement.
{"formula": "BaAg2GeTe3S", "space_group": "P1", "property": "relaxed structure and formation energy", "method": {"name": "r²SCAN+rVV10", "program": "dft", "known_error": "On compounds with a large volume per atom in our tests, it missed measured formation enthalpies by 0.06 eV per atom and volumes by 1.7% on average. Its competing phases and elements may have used one too. Put on one zero, their energies agreed within 0.13 meV per atom in nine of ten, but about one magnetic run in fifty ended in another state."}, "notes": ["The values with spin–orbit coupling rest on a further run, with no atom moved. All the others leave it out.", "The hull is built from a list of measured and predicted phases of these elements, in the same method. Most of those were relaxed by a learned potential and then loosely by DFT, which in a few left the potential's cell as it was.", "In our tests the cohesive energies of 22 transition metals missed by 0.4 eV per atom on average, and a compound carries its elements' errors in proportion.", "A label such as Ag1 counts that element's sites, in the structure's order.", "The formation energy is relative to fcc Ag, bcc Ba, diamond Ge, trigonal Te and orthorhombic S₈.", "Our list of phases has no other structure of this formula, so none was compared.", "r²SCAN+rVV10 puts Cu's and Ag's filled d levels too high, so such a compound's gap is typically 0.6 to 1.1 eV too narrow, and can close."], "caution": "Some of these results are doubtful; see the notes after them.", "values": {"formation_energy_eV_per_atom": -0.659, "energy_above_hull_meV_per_atom": 49, "cohesive_energy_eV_per_atom": 3.56, "band_gap_eV": 0.23, "gap_is_direct": true, "least_direct_gap_eV": 0.23, "density_g_per_cm3": 5.85, "volume_Å3_per_atom": 29.83, "magnetic_order": "none", "formation_energy_with_spin_orbit_eV_per_atom": -0.655, "band_gap_with_spin_orbit_eV": 0.24, "least_direct_gap_with_spin_orbit_eV": 0.26, "dimensions_of_bonding": 3, "is_polar": true, "nearest_neighbours_Å": {"Ge–S": 2.22, "Ag–S": 2.55, "Ge–Te": 2.59, "Ba–S": 3.2}, "neighbours": {"Ag1 and Ag2": "1 S at 2.55 to 2.65 Å, 3 Te at 2.73 to 3.03 Å and 1 Ag at 2.97 Å [AgSTe₃, with angles of 89 to 165°]", "Ba": "2 S at 3.20 and 3.98 Å, 6 Te at 3.54 to 3.64 Å and 1 Ag at 3.68 Å", "Ge": "1 S at 2.22 Å and 3 Te (2 at 2.59 and 1 at 2.61 Å) [GeSTe₃ tetrahedron, angles 104 to 114°]", "Te1, Te2 and Te3": "1 Ge at 2.59 to 2.61 Å, 2 Ag at 2.73 to 3.03 Å and 2 Ba at 3.54 to 3.64 Å", "S": "1 Ge at 2.22 Å, 2 Ag at 2.55 and 2.65 Å and 2 Ba at 3.20 and 3.98 Å"}, "shortest_distances_of_other_pairs_Å": {"Ag–Ge": 3.44}, "lowest_mixture_of_other_formulas": [{"formula": "Ag8GeTe6", "space_group": "Pna2_1", "share_of_atoms": 0.469, "formation_energy_eV_per_atom": -0.076, "structure_is_by_analogy": true}, {"formula": "Ba2GeTe2S2", "space_group": "P2_1/m", "share_of_atoms": 0.438, "formation_energy_eV_per_atom": -1.527, "structure_is_from": "OQMD"}, {"formula": "GeTe", "space_group": "R-3m", "share_of_atoms": 0.062, "formation_energy_eV_per_atom": -0.069, "structure_is_from": "Alexandria"}, {"formula": "Te", "share_of_atoms": 0.031}], "energy_above_that_mixture_meV_per_atom": 49}, "structure": {"cell": {"a": 6.524, "b": 7.013, "c": 6.829, "alpha": 114.2, "beta": 114.47, "gamma": 98.97}, "sites": [["Ag", "1a", 0, 0, 0], ["Ag", "1a", 0.2542, 0.241, 0.8432], ["Ba", "1a", 0.2477, 0.6668, 0.5414], ["Ge", "1a", 0.6744, 0.2162, 0.5119], ["Te", "1a", 0.6694, 0.2011, 0.1248], ["Te", "1a", 0.7518, 0.8579, 0.4951], ["Te", "1a", 1.0478, 0.5688, 0.9251], ["S", "1a", 0.3159, 0.2054, 0.4721]], "relaxed_in": "r²SCAN+rVV10", "before_relaxation": {"source": "a calculated one from the Open Quantum Materials Database", "space_group": "P1", "cell": {"a": 6.841, "b": 6.869, "c": 6.999, "alpha": 112.14, "beta": 115.64, "gamma": 99.83}, "sites": [["Ag", "1a", 0, 0, 0], ["Ag", "1a", 0.3229, 0.3312, 0.9484], ["Ba", "1a", 0.1502, 0.6337, 0.4649], ["Ge", "1a", 0.6178, 0.1564, 0.4675], ["Te", "1a", 0.6094, 0.1111, 0.0726], ["Te", "1a", 0.6885, 0.8022, 0.4983], ["Te", "1a", 0.9982, 0.5204, 0.8603], ["S", "1a", 0.286, 0.1727, 0.4551]]}}, "notes_on_the_results": {"notes": ["DFT reaches this structure both by itself and after a learned potential has taken the relaxation's first steps. No distortion of lower symmetry was looked for, except any that an order of spins or orbitals brings, so the crystal may be unstable against one.", "With a gap as narrow as this crystal's, r²SCAN+rVV10 can put the wrong valley lowest, as it does in Ge.", "The crystal's relaxation moved far from the starting structure.", "Through its 3 Te and 1 S, Ag1 shares edges with 4 Ba, and corners with 4 Ag (Ag–Te/S–Ag 62 to 156°) and 4 Ge. Through its 3 Te and 1 S, Ag2 shares a face with 1 Ba, edges with 1 Ba and 1 Ge, and corners with 4 Ag (Ag–Te/S–Ag 62 to 156°), 3 Ba and 2 Ge. Through its 6 Te and 2 S, Ba shares a face with 1 Ag, edges with 5 Ag and 2 Ge, and corners with 3 Ag, 8 Ba and 4 Ge. Through its 3 Te and 1 S, Ge shares edges with 1 Ag and 2 Ba, and corners with 6 Ag and 4 Ba.", "No moments survive from a start with parallel spins.", "The band gap is direct, at the zone-boundary point k = (0.5, 0.5, −0.5). Here k is in the reciprocal axes of the conventional cell.", "Spin–orbit coupling changes the gap by at most a third, and on average narrows the direct gaps by under a third of the least one, so the bands are taken not to be inverted by it."]}, "run_times": {"relaxation_and_ground_state": ["The learned potential PET-MAD, first guess at the structure, which DFT may not use (8 atoms): 13 s on 4 vCPUs (AMD EPYC).", "r²SCAN+rVV10 single point, 3 runs (8 atoms): from 18 s (4×4×4 k-mesh) to 32 s (48 k-points, spin-polarised) on 4 vCPUs (AMD EPYC), summing to 81 s.", "r²SCAN+rVV10 single point, 3 runs (8 atoms): from 13 s to 22 s (both of those: 6×6×6 k-mesh) on 16 vCPUs (AMD EPYC), summing to 53 s.", "r²SCAN+rVV10 relaxation, 2 runs (8 atoms): 24 s (96 k-points, 8 steps) and 29 s (48 k-points, 9 steps) on 16 vCPUs (AMD EPYC).", "r²SCAN+rVV10 single point with band energies, 3 runs (8 atoms, 100 k-points): from 12 s (bands at 24 k-points) to 32 s (bands at 301 k-points) on 16 vCPUs (AMD EPYC), summing to 56 s.", "r²SCAN+rVV10+SOC single point with band energies, 2 runs (8 atoms, 4×4×4 k-mesh): 23 s (bands at 12 k-points) and 27 s (with a search for the band edges over many further k-points) on 16 vCPUs (AMD EPYC).", "Together these used 63 vCPU-minutes."]}}